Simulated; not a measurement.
{"film": "amorphous SiBCN with 8% H", "guest": "In", "charge": "+1", "method": "Plane-wave PAW DFT in our DFT code, at Γ, in fixed periodic cells with one added atom of the guest. Many starts were proposed by a learned potential, and r²SCAN found every structure here, with a cutoff of 330 eV, coarse grids and a held total spin. Energies are single points at those structures, with a free spin and the program's search for lower electronic states, in r²SCAN, r²SCAN+rVV10 and PBEsol at 570 eV, and in HSE06 and DD-PBE0 at 510 eV. (The cutoffs are smooth, and the program's warnings quote their upper ends, 10% higher.) Another method may prefer another site, spin or path than r²SCAN's. DD-PBE0 is PBE0 with 1/ε∞ of exact exchange, here 0.27. A full shell with a wide gap was tested for a magnetic state only in r²SCAN. There is no spin–orbit coupling, and no thermal or zero-point term. A cell's highest filled and lowest empty Kohn–Sham levels are given where they lie at the guest, shifted for its images, which can put them outside the gap.", "cells": "The film is modelled by 5 periodic cells, with no surface, which were chosen from 12 for a low energy and a wide gap. Each was built from chosen groups, with no dangling bond, by Wooten, Winer and Weaire's bond switching on our own rough springs, at a chosen 2.3 g/cm³, so its chemistry is assumed, and a deposited film has more defects. The learned potential PET-MAD-S 1.6 then relaxed each, with or without a brief anneal, and kept whichever of 20 or more local disturbances lowered it, and r²SCAN+rVV10 relaxed it to zero stress. This record uses 3 of them. Once relaxed, the first has a threefold Si, a twofold B and two threefold C, and the second a twofold N.", "check_against_measurements": "This film and charge haven't been checked. In the method's main check, which it missed, singly charged ions' barriers in SiO₂ and As₂Se₃ were about a quarter too low. Six looser comparisons were from 56% too low to 31% too high, and four disputed or doubtful measurements were missed by factors of 2 to 9.", "known_errors": "Cells' barriers scatter by a median 21% of their mean. A missed chain leaves a barrier too high, and a missed site too low. Searched twice as hard from another seed, 11 barriers under 2.8 eV moved by a mean of 7% (37% at worst). Higher ones are usually too high: 11 moved by a mean of 12% (39% at worst), mostly downwards. The RPA, at r²SCAN's structures, differed from 113 full shells' barriers by a mean of 4%, and VASP's r²SCAN from 14 barriers by 1%. In cells four times as large, 9 barriers at charge +1 moved by a mean of 1.4%, and 3 other saddles weren't found again. Real films have rarer and deeper traps, and other defects, than a few small cells do.", "film_alone": {"atoms_in_a_cell": {"Si": 28, "B": 24, "N": 54, "C": 8, "H": 10}, "density_g_per_cm3": 2.4, "r²SCAN_permittivity_at_Γ_as_a_median_of_three_cells": {"static": 6.78, "optical": 3.76}, "gap_at_Γ_eV": {"r²SCAN": 2.57, "r²SCAN+rVV10": 2.55, "PBEsol": 2.1, "HSE06": 3.32, "DD-PBE0": 4.23}, "flaws_summed_over_these_cells": {"Si with 3 bonds": 1, "Si with 5 bonds": 1, "B with 2 bonds": 1, "N with 4 bonds": 4, "C with 3 bonds": 2, "N with 2 bonds": 1, "B with 4 bonds": 2}}, "definitions": "A cell's barrier is the highest top on the lowest chain of hops found that takes the guest from its lowest site to a site at least 10 Å away, and counts from the lowest site. The search, in r²SCAN, pulled the guest from the low sites in many directions, ran elastic bands between some of them, converged the saddles that mattered, and relaxed to both sides of each. The other methods were run only at the first site and r²SCAN's one or two highest tops, so they can miss their own highest. It's that atom's own barrier, with no field and no other defect. The charge is the whole cell's, and the barrier has no correction for its images. The film's strain energy is that of its atoms as they stand, with the guest taken away, over the untouched film. Its lasting change compares the last site with the first, each emptied and relaxed. Two of the film's atoms count as bonded up to 0.33 Å over their covalent radii's sum, unless both are Si, Ge, B or P and they share two or more N, O or C neighbours. A bond is listed as broken or made only if their distance also changes by over 0.5 Å, and a metal's contacts with metals, Si or Ge aren't listed.", "this_charge's_mean_energy_over_the_stablest_at_mid-gap_eV": {"r²SCAN": 0.0, "HSE06": 0.0}, "mean_barrier_eV": {"r²SCAN": 1.79, "r²SCAN+rVV10": 1.8, "PBEsol": 1.54, "HSE06": 1.78, "DD-PBE0": 1.78}, "methods_spread_percent_of_r²SCAN's": 15, "methods_agree_on_the_cells'_order": false, "rates": {"about": "log₁₀ of the rate a second of such a move, from each method's mean barrier, with an assumed prefactor of 10¹³ a second, no field, and the film and the charge unchanged. An error of 0.2 eV is 1.5 powers of ten at 400 °C.", "100 °C": {"r²SCAN": -11.2, "r²SCAN+rVV10": -11.3, "PBEsol": -7.8, "HSE06": -11.0, "DD-PBE0": -11.0, "r²SCAN's_slowest_and_fastest_cells": [-12.0, -10.0]}, "400 °C": {"r²SCAN": -0.4, "r²SCAN+rVV10": -0.5, "PBEsol": 1.5, "HSE06": -0.3, "DD-PBE0": -0.3, "r²SCAN's_slowest_and_fastest_cells": [-0.9, 0.2]}}, "by_cell": {"cell 1": {"search": "112 pulls and 6 bands met 34 sites and 6 converged saddles, in 4,711 force calls, of which the last 3,710 gained little or nothing.", "barrier_eV": {"r²SCAN": 1.85, "r²SCAN+rVV10": 1.87, "PBEsol": 1.76, "HSE06": 1.87, "DD-PBE0": 1.86}, "r²SCAN": {"lowest_site": {"film's_bonds_changed": {"made": {"B–N": 1}}, "neighbours_Å": "N 2.45, C 2.70", "guest's_Bader_charge_e": 0.73, "cell's_moment_μB": 0, "film's_strain_energy_eV": 0.22, "atoms_within_3.6_Å_of_the_guest_xyz": "N 2.14 1.10 -0.48; C 1.55 0.67 2.10; B 2.43 1.09 0.98; H -2.26 1.63 1.42; N 1.02 -2.34 1.82; H 0.08 -2.71 1.76; Si 1.15 -0.95 2.89; N -3.25 0.24 -0.87; N 0.43 2.72 -2.01; Si 1.97 2.71 -1.24"}, "highest_top": {"distance_from_the_lowest_site_Å": 3.8, "film's_bonds_changed_since_then": "none", "neighbours_Å": "N 2.42, N 2.71", "guest's_Bader_charge_e": 0.78, "cell's_moment_μB": 0, "film's_strain_energy_eV": 0.66, "atoms_within_3.6_Å_of_the_guest_xyz": "N 1.44 1.47 1.27; H 1.89 0.10 -1.82; N -1.64 -1.58 -1.46; N -2.67 -0.19 0.64; N 2.57 -0.05 -1.09; Si 2.70 1.31 0.04; Si -2.41 -1.79 0.04; B -2.02 -0.52 -2.35; N -1.34 -2.76 0.93; N -0.92 2.99 1.08; H -1.53 2.43 1.67; B -3.34 0.62 -0.35; Si 0.65 2.95 1.73; Si 1.43 0.97 3.02; B -2.86 -0.08 2.10"}, "hops": [{"top_eV": 1.85, "neighbours_at_the_top_Å": "N 2.42, N 2.71", "next_site_eV": 0.63, "neighbours_there_Å": "N 2.53, N 2.66, N 2.69", "guest_moves_Å": 6.2, "film's_largest_move_Å": 1.0}, {"top_eV": 0.84, "neighbours_at_the_top_Å": "none (the nearest is N at 2.77)", "next_site_eV": 0.44, "neighbours_there_Å": "N 2.70", "guest_moves_Å": 4.3, "film's_largest_move_Å": 1.0, "lesser_sites_passed": 2}, {"top_eV": 0.66, "neighbours_at_the_top_Å": "C 2.61", "next_site_eV": 0.0, "neighbours_there_Å": "N 2.45, C 2.70", "guest_moves_Å": 3.9, "film's_largest_move_Å": 0.2}], "film's_bonds_changed_at_the_end": "none", "lasting_change_in_the_film_eV": 0.0}}, "cell 2": {"search": "165 pulls and 5 bands met 63 sites and 13 converged saddles, in 6,772 force calls, of which the last 3,666 gained little or nothing.", "barrier_eV": {"r²SCAN": 1.7, "r²SCAN+rVV10": 1.72, "PBEsol": 1.56, "HSE06": 1.72, "DD-PBE0": 1.73}, "r²SCAN": {"lowest_site": {"film's_bonds_changed": {"broken": {"Si–N": 1, "B–C": 1, "B–N": 2}, "made": {"Si–N": 1, "B–N": 3}}, "neighbours_Å": "N 2.50", "guest's_Bader_charge_e": 0.76, "cell's_moment_μB": 0, "film's_strain_energy_eV": -1.29, "atoms_within_3.6_Å_of_the_guest_xyz": "N -1.65 -0.81 -1.69; N -2.43 1.29 -0.71; N 1.07 -0.01 -2.95; H 1.45 -2.71 -0.75; N -0.19 0.73 3.09; B -2.76 0.20 -1.62; N -0.44 3.10 -0.95; Si -0.63 -0.56 -3.18; B 0.60 1.32 -3.03; Si -1.60 2.28 -1.91; N -0.80 1.32 -3.02; H -1.20 0.63 3.16; N 0.49 -2.23 2.71; B -2.43 -2.06 -1.64"}, "highest_top": {"distance_from_the_lowest_site_Å": 6.3, "film's_bonds_changed_since_then": "none", "neighbours_Å": "N 2.56", "guest's_Bader_charge_e": 0.76, "cell's_moment_μB": 0, "film's_strain_energy_eV": -0.54, "atoms_within_3.6_Å_of_the_guest_xyz": "H -0.73 1.90 1.22; N -1.46 -1.11 1.79; H -0.50 -2.57 -0.52; N -0.27 1.66 2.10; N 0.50 -2.69 -0.43; H 2.82 -0.93 -0.10; N 0.56 -0.89 -2.78; Si 1.41 -2.03 -1.71; Si -1.17 0.29 2.82; N -1.19 1.47 -2.64; Si 0.50 0.85 -3.10; N 2.83 -1.36 -1.02"}, "hops": [{"top_eV": 0.74, "neighbours_at_the_top_Å": "N 2.65", "next_site_eV": 0.47, "neighbours_there_Å": "N 2.69", "guest_moves_Å": 4.9, "film's_largest_move_Å": 1.0, "lesser_sites_passed": 2}, {"top_eV": 1.7, "neighbours_at_the_top_Å": "N 2.56", "next_site_eV": 0.0, "neighbours_there_Å": "N 2.50", "guest_moves_Å": 8.3, "film's_largest_move_Å": 1.0, "lesser_sites_passed": 2}], "film's_bonds_changed_at_the_end": "none", "lasting_change_in_the_film_eV": 0.0}}, "cell 3": {"search": "220 pulls and 7 bands met 36 sites and 11 converged saddles, in 6,977 force calls, of which the last 3,860 gained little or nothing.", "barrier_eV": {"r²SCAN": 1.82, "r²SCAN+rVV10": 1.81, "PBEsol": 1.31, "HSE06": 1.76, "DD-PBE0": 1.75}, "r²SCAN": {"lowest_site": {"film's_bonds_changed": {"broken": {"B–N": 1}}, "neighbours_Å": "N 2.31, N 2.67", "guest's_Bader_charge_e": 0.72, "cell's_moment_μB": 0, "film's_strain_energy_eV": 0.62, "atoms_within_3.6_Å_of_the_guest_xyz": "N -1.59 -1.27 1.09; N -1.61 2.09 0.39; B -0.98 -2.56 1.19; H 1.47 0.51 2.72; H -1.19 -2.80 -0.84; H 0.74 3.13 -0.73; N -0.87 -3.32 -0.03; Si -2.91 1.80 -0.83; Si -3.16 -0.83 1.44; B -0.95 3.43 0.52"}, "highest_top": {"distance_from_the_lowest_site_Å": 3.6, "film's_bonds_changed_since_then": {"made": {"B–N": 1}}, "neighbours_Å": "N 2.28, B 2.57, N 2.59, N 2.69", "guest's_Bader_charge_e": 0.84, "cell's_moment_μB": 0, "highest_filled_level": {"over_the_film's_valence_edge_eV": 0.23, "share_on_the_guest": 0.35}, "film's_strain_energy_eV": 1.16, "atoms_within_3.6_Å_of_the_guest_xyz": "N -1.70 1.04 1.09; H -1.54 0.29 1.76; B 2.10 -1.43 0.35; N -1.23 -2.11 -0.84; N 2.54 -0.44 -0.74; N 1.45 2.26 -0.70; H 0.80 2.24 -1.48; N -2.54 -0.11 -1.42; B -2.86 0.51 0.18; C 1.10 -2.71 0.18; B 0.08 -2.73 -1.07; B -1.99 -1.35 -1.83; Si 2.89 1.34 -0.93; Si -1.13 2.42 2.02; N 0.25 1.79 2.95; N -1.10 -2.78 1.80; N 2.88 -1.34 1.55"}, "hops": [{"top_eV": 0.9, "neighbours_at_the_top_Å": "H 2.31", "next_site_eV": 0.4, "neighbours_there_Å": "N 2.55", "guest_moves_Å": 3.5, "film's_largest_move_Å": 0.8}, {"top_eV": 0.72, "neighbours_at_the_top_Å": "N 2.51", "next_site_eV": 0.35, "neighbours_there_Å": "none (the nearest is N at 2.73)", "guest_moves_Å": 4.5, "film's_largest_move_Å": 0.4}, {"top_eV": 0.53, "neighbours_at_the_top_Å": "none (the nearest is H at 2.65)", "next_site_eV": 0.32, "neighbours_there_Å": "N 2.59, N 2.68", "guest_moves_Å": 2.6, "film's_largest_move_Å": 0.3, "lesser_sites_passed": 1}, {"top_eV": 1.82, "neighbours_at_the_top_Å": "N 2.28, B 2.57, N 2.59, N 2.69", "next_site_eV": 1.63, "neighbours_there_Å": "N 2.21, B 2.34", "guest_moves_Å": 4.0, "film's_largest_move_Å": 1.2, "lesser_sites_passed": 1}, {"top_eV": 1.81, "neighbours_at_the_top_Å": "H 2.24, B 2.57, N 2.71", "next_site_eV": 0.4, "neighbours_there_Å": "N 2.55", "guest_moves_Å": 4.7, "film's_largest_move_Å": 1.3, "lesser_sites_passed": 1}, {"top_eV": 0.72, "neighbours_at_the_top_Å": "N 2.51", "next_site_eV": 0.35, "neighbours_there_Å": "none (the nearest is N at 2.73)", "guest_moves_Å": 4.5, "film's_largest_move_Å": 0.4}], "film's_bonds_changed_at_the_end": {"made": {"B–N": 1}}, "lasting_change_in_the_film_eV": -0.27}}}, "doubts": ["Some of these results are doubtful; see the notes after them."], "notes_on_the_results": {"doubts": ["At the lowest site in cell 1, the guest binds to or undoes a flaw of the cell's own (B with 2 bonds, C with 3 bonds), which may hold some of the charge, and may be rarer in a real film.", "At the lowest site in cell 2, the guest binds to or undoes a flaw of the cell's own (N with 2 bonds), which may hold some of the charge, and may be rarer in a real film.", "At the lowest site in cell 3, the guest binds to or undoes a flaw of the cell's own (B with 4 bonds), which may hold some of the charge, and may be rarer in a real film."]}, "run_times": ["further relaxations at one charge, in r²SCAN at the searches' cutoff, in our DFT code, 3 runs (125 atoms): 1,128 to 1,585 s each on 8 vCPUs (Intel Xeon).", "a stretch of the search for hops, in r²SCAN at the searches' cutoff, in our DFT code, 6 runs (125 atoms): 398 to 7,737 s each on 16 vCPUs (AMD EPYC, AMD EPYC 9755, Intel Xeon).", "single points in r²SCAN, with the search for lower states, in our DFT code, 10 runs (124 to 125 atoms): 36 to 488 s each on 8 vCPUs (AMD EPYC, Intel Xeon).", "single points in r²SCAN, then r²SCAN+rVV10, then PBEsol, with the search for lower states, in our DFT code, 7 runs (125 atoms): 52 to 115 s each on 8 vCPUs (AMD EPYC, Intel Xeon).", "single points in HSE06, then DD-PBE0, with the search for lower states, in our DFT code, 6 runs (125 atoms): 94 to 304 s each on 16 vCPUs (AMD EPYC, Intel Xeon).", "single points in HSE06, then DD-PBE0, with the search for lower states, in our DFT code (125 atoms): 17 s on one H100.", "relaxations of the film with the guest taken out, in r²SCAN at the searches' cutoff, in our DFT code, 3 runs (124 atoms): 229 to 394 s each on 4 vCPUs (Intel Xeon)."]}